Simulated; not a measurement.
{"title": "The resistivity that dilute Mo adds to Rh", "method": "Plane-wave PAW DFT in our DFT code, at 570 eV with a Fermi–Dirac smearing of 0.1 eV. In a small cell of 64 sites, r²SCAN relaxed each defect from one or more shaken starts with no symmetry, and the lowest end was searched for lower electronic and magnetic states in each functional but LAK, which is run without spin, and only where r²SCAN finds no moment. A moment that gains under 0.01 eV is dropped. That form, and up to two within 0.2 eV of it, were then relaxed with their symmetry held in a large cell of 216 sites at the crystal's own lattice, which chose between them. The resistivity is that of a lone defect in the infinite metal, to all orders in the large cell's self-consistent potential (on 4×4×4 k-points), and is averaged over its equivalent sites and orientations. One at.% is one defect for each 100 of the crystal's atoms. PBEsol, RPBE and LAK take the same structure, scaled to their own volume of the crystal. It's the cold, dilute limit, with no phonons, clusters or Kondo effect, and with no spin–orbit coupling unless that is named.", "our tests": "In our r²SCAN tests on about ten symmetric defects in six good metals, a denser mesh or a smearing of 0.04 eV changed the resistivity by at most 2%, and a cell of half the size by at most 4% (or 5% for one very weak scatterer). On 28 impurities' places, about twice as many fresh starts of the same kinds found nothing lower by more than about 0.01 eV, but other kinds of start often did. The functionals' spread is no bound on the error. Where H, B, C, N, O, F, P, S, Cl or Ar stands for a host atom, it was also searched from farther off that site. That found a lower form or pair at about one site in five, as their records say. Other guests had that search only in a few roomy hosts. About 600 of the searched sites also had a wider search in VASP, which led to a still lower form or pair at about 4% of them, so some of the rest probably have one too.", "lab check": "This method passed its lab check on elemental metals. The main method differed from the measured residual resistivities of 67 solutes and vacancies, in 12 elemental metals, by 30% on average, where our limit for passing is 35%. The 6 vacancies were off by a factor of 1.6 on average (5 too high), and the 12 solutes in cobalt by a factor of 1.6 on average (11 too low). The worst was a magnetic solute, too low by a factor of 4.9 in r²SCAN, but within a quarter in three other functionals. The main method differed from 6 less certain values, among them Ru's only two, by a factor of 2.3 on average. We found no measurement for Rh, Ir or a compound.", "host": {"formula": "Rh", "structure": "fcc", "space group": "Fm-3m (225)", "a, b and c in r²SCAN, Å": [3.802, 3.802, 3.802]}, "defects": [{"defect": "Mo on the Rh site", "the added resistivity in the dilute limit, in µΩ·cm per at.%, as a mean over directions": {"r²SCAN": 2.01, "PBEsol": 1.9, "RPBE": 1.97, "LAK": 2.22}, "the methods' range, as % of their mean": 16, "that resistivity from the small cell, in r²SCAN": {"relaxed": 1.94, "with the host's atoms left on their sites": 1.87}, "the relaxed defect, in r²SCAN": {"nearest atoms' distances from it, Å (and those of their sites in the perfect crystal)": ["12 Rh at 2.67 (2.69)"], "largest move of a host atom, Å": 0.03, "swelling of the crystal at a fixed number of sites, Å³, from the stress": 1.6, "Bader charge, e": 1.08}, "search": {"starts": 1}}], "series": ["The resistivity of Mo in place of an atom in conductors for wiring", "The resistivity of foreign atoms on the Rh site of Rh"], "structures, in r²SCAN": {"crystal": {"primitive vectors, Å": [[0.0, 1.9011, 1.9011], [1.9011, 0.0, 1.9011], [1.9011, 1.9011, 0.0]], "atoms, Å": ["Rh 0 0 0"], "supercell, in primitive vectors": [[6, 0, 0], [0, 6, 0], [0, 0, 6]]}, "Mo on the Rh site": {"place in the crystal, Å": [0.0, 0.0, 0.0], "nearest atoms, from there": ["Mo 0 0 0", "Rh 1.889 1.889 0", "Rh -1.889 -1.889 0", "Rh 1.889 0 1.889", "Rh 0 -1.889 1.889", "Rh -1.889 0 -1.889", "Rh 0 1.889 -1.889", "Rh 0 1.889 1.889", "Rh -1.889 0 1.889", "Rh -1.889 1.889 0", "Rh 0 -1.889 -1.889", "Rh 1.889 0 -1.889", "Rh 1.889 -1.889 0", "Rh 0 0 3.804", "Rh 0 3.804 0", "Rh -3.804 0 0", "Rh 3.804 0 0", "Rh 0 -3.804 0", "Rh 0 0 -3.804"]}}, "run_times": ["r²SCAN relaxation of the perfect crystal in our DFT code (1 atoms): 4 s on 8 vCPUs (AMD EPYC).", "r²SCAN relaxations from several starts, without symmetry, in our DFT code (64 atoms): 1,846 s on 16 vCPUs (AMD EPYC).", "r²SCAN search for lower electronic states in our DFT code (64 atoms): 1,723 s on 16 vCPUs (AMD EPYC).", "PBEsol stresses of the perfect crystal, for its volume, in our DFT code (1 atoms): 6 s on 8 vCPUs (AMD EPYC).", "PBEsol search for lower electronic states in our DFT code (64 atoms): 237 s on 16 vCPUs (AMD EPYC).", "RPBE stresses of the perfect crystal, for its volume, in our DFT code (1 atoms): 6 s on 8 vCPUs (AMD EPYC).", "RPBE search for lower electronic states in our DFT code (64 atoms): 240 s on 16 vCPUs (AMD EPYC).", "r²SCAN relaxation in our DFT code (216 atoms): 204 s on 16 vCPUs (Intel Xeon).", "r²SCAN residual resistivity in our DFT code, 3 runs (64 to 216 atoms): 46 to 506 s each on 16 vCPUs (AMD EPYC).", "residual resistivity in our DFT code, with no result as it ran out of memory: 258 s on 16 vCPUs (AMD EPYC).", "PBEsol residual resistivity in our DFT code (216 atoms): 20 s on one H200.", "RPBE residual resistivity in our DFT code (216 atoms): 318 s on 16 vCPUs (AMD EPYC).", "LAK stresses of the perfect crystal, for its volume, in our DFT code (1 atoms): 7 s on 8 vCPUs (AMD EPYC).", "LAK residual resistivity in our DFT code (216 atoms): 363 s on 16 vCPUs (AMD EPYC).", "r²SCAN single point on the perfect supercell in our DFT code, 2 runs (64 to 216 atoms): 8 to 53 s each on 16 vCPUs (AMD EPYC).", "PBEsol single point on the perfect supercell in our DFT code (216 atoms): 42 s on 16 vCPUs (AMD EPYC).", "RPBE single point on the perfect supercell in our DFT code (216 atoms): 40 s on 16 vCPUs (AMD EPYC).", "r²SCAN stresses of the perfect crystal, for its volume, in our DFT code (1 atoms): 9 s on 8 vCPUs (AMD EPYC)."]}